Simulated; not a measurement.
{"formula": "V2Si2O7", "space_group": "Fd-3m", "property": "lattice thermal conductivity", "of": {"temperature_K": 600}, "method": {"name": "the phonons' Boltzmann equation with three-phonon, four-phonon and isotope scattering but none by spins, and wave-like tunnelling between branches, on forces from r²SCAN+U", "program": "The DFT code, phono3py 4.13 and FourPhonon 1.3, with our own scripts for the force constants", "known_error": "In our tests near 300 K, some in PBEsol, crystals that were too anharmonic for this method or had imaginary modes came out at 0.3 to 4 times the measured value."}, "notes": ["The crystal is taken as perfectly ordered, and any mixing of its elements on one kind of site, as in a solid solution, would usually lower the conductivity, and greatly if their masses differ widely.", "The forces are those of the ferromagnetic state that was calculated, at 0 K. Heat that the spins carry is left out, and so is their scattering of phonons. That scattering would lower the lattice's part, above all where the spins are disordered. In our test at 300 K, MnF₂, MnO and MnTe, and NiO and Fe₂O₃ with a U, came out at 0.7 to 1.4 times their measured conductivities, but Cr₂O₃ at 3.4 times.", "Wavevectors q are in the reciprocal axes of the conventional cell.", "The remaining notes are on the crystal's structure and ground state.", "In our tests on oxides, the gap in r²SCAN with a U missed measured ones by 0.5 eV on average, and was about as often too wide as too narrow.", "r²SCAN+U can choose the wrong magnetic order, or give one to a crystal that really has none."], "caution": "Some of these results are doubtful; see the notes after them.", "structure": {"origin_choice": 2, "cell": {"a": 9.124}, "sites": [["V", "16c", 0, 0, 0], ["Si", "16d", 0.5, 0.5, 0.5], ["O", "8a", 0.125, 0.125, 0.125], ["O", "48f", 0.4226, 0.125, 0.125]], "relaxed_in": "r²SCAN+U (U = 1 eV on V)", "starting_structure": "a calculated one from the Alexandria database"}, "values": {"conductivity_W_per_m_K": null}, "ground_state": {"method": "r²SCAN+U", "program": "dft", "energy_above_hull_meV_per_atom": 75, "magnetic_order": "ferromagnetic"}, "notes_on_the_results": {"notes": ["The conductivity isn't settled, since at 600 K the calculated widths of its phonons are on average 12.0% of their frequencies, and we trust this perturbation theory only up to 8%. Without four-phonon scattering, whose calculated rates are unsure once they are so high, the mean width would be 7.9%. The fitted force constants give no imaginary phonon.", "The solution itself came to 3.09 W/(m K), as a mean over directions. That and the figures below may be far off, and count as no values. In our tests, crystals that were too anharmonic mostly came out at 0.4 to 0.9 times their measured conductivities, but CuI at 4 times. The force constants were fitted to the forces in 32 randomly displaced supercells, with Born charges found by perturbation theory with PBEsol+U, on the crystal as relaxed in that, with a U of 2.4 eV on V.", "The heat capacity is 4.20 MJ/(m³ K). In displacements as large as classical thermal motion's, the cubic forces are 14% of the harmonic ones. The strongest bonds set that figure, which says little of a loosely held atom. Over all the modes, most of which carry little heat, the phonons' widths are on average 12.0% of their frequencies, and would be 7.9% without four-phonon scattering. Four-phonon collisions make 17% of the scattering of those that carry the heat.", "Half of the heat is carried by phonons below 243 cm⁻¹, and nine tenths below 707, in a spectrum that reaches 979. Half is carried by free paths of over 0.94 nm, in modes that hold 3.5% of the heat capacity. Half is carried by phonons that are faster than 3.4 km/s, and half by those that live longer than 0.38 ps. These medians follow whichever modes still carry the heat, so more scattering can raise them.", "By frequency, in steps of 100 cm⁻¹ from zero, the shares of the heat are 26, 21, 6, 5, 10, 12, 9, 5 and 4%, with 1% above 900. By branch, counted from the lowest at each wavevector, the first 6 carry 8, 10, 2, 2, 1 and 23%, and the other 60 together 54%.", "These are the 8 modes with the largest shares of the heat on this mesh of 343 wavevectors, each with its number of equivalent wavevectors, its frequency, speed and lifetime, and their joint share: branch 6 at q = (2/7, 0, 0), ×6, 112 cm⁻¹, 10 km/s, 2.7 ps, 11.5%; branch 1 at q = (1/7, 1/7, 1/7), ×8, 56 cm⁻¹, 5.7 km/s, 3.2 ps, 6.3%; branch 2 at q = (1/7, 1/7, 1/7), ×8, 56 cm⁻¹, 5.7 km/s, 3.2 ps, 6.3%; branch 6 at q = (1/7, 1/7, 1/7), ×8, 90 cm⁻¹, 9.5 km/s, 1.1 ps, 6.2%; branch 6 at q = (2/7, 2/7, 0), ×12, 145 cm⁻¹, 8.6 km/s, 0.58 ps, 3.0%; branch 2 at q = (2/7, 0, 0), ×6, 57 cm⁻¹, 4.9 km/s, 1.4 ps, 1.4%; branch 1 at q = (2/7, 0, 0), ×6, 57 cm⁻¹, 4.9 km/s, 1.4 ps, 1.4%; branch 6 at q = (3/7, 1/7, 1/7), ×24, 168 cm⁻¹, 7.4 km/s, 0.19 ps, 1.4%. The modes nearest Γ also stand for the longer waves that the mesh misses, so their shares, and those of the lowest frequencies, depend on the mesh. The four-phonon rates are sampled at random, so the lifetime and share of a mode that is scattered mostly that way can be far off.", "It would be 13% higher without four-phonon scattering, the same with one isotope of each element, and the same by relaxation times. Tunnelling between modes gives 51% of it, or 1.6 W/(m K), which is left out of the shares of the heat above. Our own correction for the longest sound waves, which phono3py's mesh samples poorly, gives 7% of the conductivity. In grains of 100 nm, whose walls scatter every phonon, it is 2.98 W/(m K), or 96% as much. That includes 1.6 W/(m K) of tunnelling, which was calculated again with the walls' scattering added to the modes' widths. Of the heat in those grains, tunnelling aside, half is carried below 302 cm⁻¹ and nine tenths below 721, and the lowest three branches carry 19%. Tunnelling isn't calculated again for the mean values without four-phonon scattering and with one isotope of each element, but is held at 1.6 W/(m K).", "By the fitted force constants, the lowest optical mode at Γ is 72 cm⁻¹, with 99% of its kinetic energy on V; and the lowest mode of the waves that double the cell, at L, is 64 cm⁻¹, moving the atoms mostly across the wavevector, with 99% of its kinetic energy on V. A mode can be low because its atoms are heavy, so these shares needn't show which atom is held most loosely.", "At 600 K its phonons are strongly damped. Heat then also shifts their frequencies, which is left out, and can change the value by a third or more.", "A separate calculation of its harmonic spectrum, by frozen waves, found no imaginary mode at its own wavevectors.", "The remaining notes are on the crystal's structure and ground state.", "Another structure of this formula, one from the Materials Project in space group P-1, lies 30 meV per atom below the crystal."]}, "run_times": {"this_property": ["Drawing of randomly displaced supercells: 2 s on 4 vCPUs (Intel Xeon).", "r²SCAN+U single point, 36 runs (spin-polarised): from 18 s (66 atoms, 2×2×2 k-mesh) to 58 s (110 atoms, 9 k-points) on 16 vCPUs (AMD EPYC), summing to 18 min.", "PBEsol+U single point, 5 runs (22 atoms, spin-polarised): from 8 s (3×3×3 k-mesh, light settings) to 15 s (6×6×6 k-mesh) on 4 vCPUs (AMD EPYC), summing to 51 s.", "PBEsol+U search for the lowest filling of the orbitals, 2 runs (22 atoms, 16 k-points, spin-polarised, light settings): 5 s each on 4 vCPUs (AMD EPYC).", "PBEsol+U relaxation (22 atoms, 4×4×4 k-mesh, spin-polarised, 4 steps): 16 s on 4 vCPUs (AMD EPYC).", "PBEsol+U single point with band energies (22 atoms, 6×6×6 k-mesh, bands at 33 k-points, spin-polarised): 10 s on 16 vCPUs (AMD EPYC).", "PBEsol+U single point with band energies, 2 runs (22 atoms, 6×6×6 k-mesh, bands at 17 k-points, spin-polarised): 20 to 21 s each on 4 vCPUs (AMD EPYC).", "PBEsol+U DFPT permittivity and Born charges with their ground state (22 atoms, 5×5×5 k-mesh, further k-points of its own for the field's response, spin-polarised): 26 s on 16 vCPUs (AMD EPYC).", "phono3py and FourPhonon, phonon Boltzmann transport with three-phonon scattering and randomly sampled four-phonon processes, after a fit of force constants to given forces (22 atoms, 343 three-phonon q-points): 2.7 min on 16 vCPUs (AMD EPYC).", "Together these used 5.9 vCPU-hours."]}}